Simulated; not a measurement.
{"formula": "C18H8S6", "space_group": "P2_1/c", "property": "relaxed structure and formation energy", "method": {"name": "r²SCAN+rVV10", "program": "dft", "known_error": "On molecular and organic crystals with hydrogen in our tests, none with a Hubbard U, it put 14 formation energies 0.1 eV per atom below their measured enthalpies, and made volumes 5% too small, on average. Its competing phases and elements may have used any of our builds. Put on one zero, their energies agreed within 0.13 meV per atom in nine of ten, but about one magnetic run in fifty ended in another state."}, "notes": ["The hull is built from a list of measured and predicted phases of these elements, in the same method. Most of those were relaxed by a learned potential and then loosely by DFT, which in a few left the potential's cell as it was.", "The formation energy leaves out zero-point energy, which matters with so much hydrogen.", "The cohesive energy is relative to free atoms, and not to free molecules.", "An organic compound can lie far above the hull and still keep, since its bonds change only over high barriers.", "The groups are judged by their atoms' distances, and leave out bonds to metals.", "A label such as C1 counts that element's sites, in the structure's order.", "The formation energy is relative to graphite, H₂ molecules and orthorhombic S₈.", "Our list of phases has no other structure of this formula, so none was compared."], "caution": "Some of these results are doubtful; see the notes after them.", "values": {"formation_energy_eV_per_atom": 0.146, "energy_above_hull_meV_per_atom": 227, "cohesive_energy_eV_per_atom": 5.35, "band_gap_eV": 1.73, "gap_is_direct": false, "least_direct_gap_eV": 1.74, "density_g_per_cm3": 1.75, "volume_Å3_per_atom": 12.32, "magnetic_order": "none", "covalent_groups_of_non_metals_per_formula_unit": {"C18H8S6": 1}, "dimensions_of_bonding": 0, "is_polar": false, "nearest_neighbours_Å": {"C–H": 1.08, "C–C": 1.35, "C–S": 1.72}, "neighbours": {"C1, C4 and C9": "1 H at 1.08 to 1.09 Å and 2 C at 1.35 to 1.43 Å (C–C–C 111 to 126°)", "C2, C3, C6, C7 and C8": "2 C at 1.38 to 1.43 Å (112 to 126° apart) and 1 S at 1.72 to 1.75 Å", "C5": "1 H at 1.08 Å, 1 C at 1.37 Å and 1 S at 1.73 Å (C–C–S 113°)", "H1, H2, H3 and H4": "1 C at 1.08 to 1.09 Å", "S1, S2 and S3": "2 C at 1.72 to 1.75 Å (91 to 92° apart)"}, "lowest_mixture_of_other_formulas": [{"formula": "C", "share_of_atoms": 0.5}, {"formula": "CH4", "space_group": "I-43m", "share_of_atoms": 0.312, "formation_energy_eV_per_atom": -0.258, "structure_is_from": "the Materials Project"}, {"formula": "S", "share_of_atoms": 0.188}], "energy_above_that_mixture_meV_per_atom": 227}, "measured": ["Measured at 113 K: a = 6.197 Å, b = 4.715 Å, c = 27.611 Å and β = 97.53° (Zhang et al., Journal of Materials Chemistry, 2009; COD 7201463). The relaxed volume is 1.4% smaller. In the measured cell, the relaxed fractional coordinates put every atom but H within 0.06 Å of its measured place, and every H within 0.19 Å. A measured place of H is often rough, above all where it was found with X-rays, which hardly see H and put it too near the atom that it is bonded to.", "Measured: volume 12.50 Å³/atom (113 K, diffraction)."], "structure": {"cell": {"a": 6.167, "b": 4.706, "c": 27.428, "beta": 97.81}, "sites": [["C", "4e", 0.029, 0.1312, 0.3047], ["C", "4e", 0.0595, 0.5731, 0.8427], ["C", "4e", 0.1024, 0.5772, 0.4104], ["C", "4e", 0.121, 0.1171, 0.9496], ["C", "4e", 0.2112, 0.1538, 0.2816], ["C", "4e", 0.2668, 0.6992, 0.8491], ["C", "4e", 0.2926, 0.6043, 0.3882], ["C", "4e", 0.3269, 0.2387, 0.9582], ["C", "4e", 0.3998, 0.0613, 0.4959], ["H", "4e", -0.0081, 0.1705, 0.971], ["H", "4e", 0.1168, 0.7579, 0.2051], ["H", "4e", 0.2356, 0.2076, 0.7516], ["H", "4e", 0.2789, 0.0097, 0.52], ["S", "4e", 0.1073, 0.2043, 0.6164], ["S", "4e", 0.421, 0.5685, 0.8062], ["S", "4e", 0.4966, 0.112, 0.9168]], "relaxed_in": "r²SCAN+rVV10", "before_relaxation": {"source": "a measured one from the Crystallography Open Database", "space_group": "P2_1/c", "cell": {"a": 6.197, "b": 4.715, "c": 27.611, "beta": 97.53}, "sites": [["C", "4e", 0.0334, 0.1222, 0.3048], ["C", "4e", 0.0616, 0.5819, 0.843], ["C", "4e", 0.1039, 0.5717, 0.4104], ["C", "4e", 0.1232, 0.1216, 0.9496], ["C", "4e", 0.2142, 0.1434, 0.2824], ["C", "4e", 0.2674, 0.7042, 0.8495], ["C", "4e", 0.2926, 0.599, 0.3887], ["C", "4e", 0.3262, 0.2398, 0.9582], ["C", "4e", 0.4006, 0.0591, 0.4961], ["H", "4e", 0.0082, 0.165, 0.968], ["H", "4e", 0.0957, 0.7295, 0.2039], ["H", "4e", 0.2252, 0.233, 0.7557], ["H", "4e", 0.2997, 0.0052, 0.5175], ["S", "4e", 0.105, 0.2116, 0.6164], ["S", "4e", 0.4233, 0.5756, 0.8072], ["S", "4e", 0.4961, 0.1152, 0.9172]]}}, "notes_on_the_results": {"notes": ["DFT reaches this structure both by itself and after a learned potential has taken the relaxation's first steps. No distortion of lower symmetry was looked for, except any that an order of spins or orbitals brings, so the crystal may be unstable against one.", "The strongest bonds, judged by their lengths, form separate C₁₈H₈S₆ groups, and the shortest contact between those is H–H at 2.25 Å. Between atoms other than H it is S–S at 3.33 Å.", "No moments survive from a start with parallel spins.", "The band gap is indirect, from a point near k = (0.39, 0.33, −0.72) to the zone-boundary point k = (0.5, 0.5, −0.5). At their nearest, the two edges' k-points lie 0.26 Å⁻¹ apart. The least direct gap lies at a point near k = (0.5, 0.45, 0). Here k is in the reciprocal axes of the conventional cell.", "In our tests on crystals of molecules, so narrow a gap in r²SCAN+rVV10 was typically 25 to 40% narrower than HSE06's, which may itself be too narrow."]}, "run_times": {"relaxation_and_ground_state": ["The learned potential PET-MAD, first guess at the structure, which DFT may not use (64 atoms): 42 s on 4 vCPUs (Intel Xeon).", "r²SCAN+rVV10 single point, 2 runs (64 atoms, spin-polarised): 11 s (12 k-points) and 19 s (18 k-points) on 16 vCPUs.", "r²SCAN+rVV10 relaxation, 4 runs (64 atoms): from 12 s (50 k-points, 2 steps) to 21 s (12 k-points, 12 steps) on 16 vCPUs, summing to 60 s.", "r²SCAN+rVV10 single point with band energies, 3 runs (64 atoms, 18 k-points): from 28 s (bands at 48 k-points) to 30 s (bands at 53 k-points) on 16 vCPUs (Intel Xeon), summing to 86 s.", "Together these used 50 vCPU-minutes."]}}